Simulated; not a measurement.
{"formula": "C17H14O8", "space_group": "P-1", "property": "relaxed structure and formation energy", "method": {"name": "r²SCAN+rVV10", "program": "dft", "known_error": "On molecular and organic crystals with hydrogen in our tests, none with a Hubbard U, it put 14 formation energies 0.1 eV per atom below their measured enthalpies, and made volumes 5% too small, on average. Its competing phases and elements may have used any of our builds. Put on one zero, their energies agreed within 0.13 meV per atom in nine of ten, but about one magnetic run in fifty ended in another state."}, "notes": ["The hull is built from a list of measured and predicted phases of these elements, in the same method. Most of those were relaxed by a learned potential and then loosely by DFT, which in a few left the potential's cell as it was.", "The formation energy leaves out zero-point energy, which matters with so much hydrogen.", "The cohesive energy is relative to free atoms, and not to free molecules.", "An organic compound can lie far above the hull and still keep, since its bonds change only over high barriers.", "The groups are judged by their atoms' distances, and leave out bonds to metals.", "A label such as C1 counts that element's sites, in the structure's order.", "The formation energy is relative to graphite, H₂ molecules and O₂ molecules.", "Our list of phases has no other structure of this formula, so none was compared."], "caution": "Some of these results are doubtful; see the notes after them.", "values": {"formation_energy_eV_per_atom": -0.363, "energy_above_hull_meV_per_atom": 265, "cohesive_energy_eV_per_atom": 5.15, "band_gap_eV": 1.69, "gap_is_direct": false, "least_direct_gap_eV": 1.75, "density_g_per_cm3": 1.63, "volume_Å3_per_atom": 9.04, "magnetic_order": "none", "covalent_groups_of_non_metals_per_formula_unit": {"C17H14O8": 1}, "dimensions_of_bonding": 0, "is_polar": false, "nearest_neighbours_Å": {"H–O": 0.99, "C–H": 1.08, "C–O": 1.21, "C–C": 1.34}, "neighbours": {"C1, C3, C8 and C10": "1 O at 1.23 to 1.37 Å and 2 C at 1.37 to 1.56 Å", "C2 and C12": "3 C at 1.39 to 1.50 Å", "C4 and C14": "2 O at 1.21 to 1.36 Å and 1 C at 1.43 to 1.48 Å", "C5, C6, C13 and C15": "1 H at 1.08 Å and 2 C at 1.34 to 1.45 Å (C–C–C 119 to 122°)", "C7": "2 O at 1.42 and 1.43 Å and 2 C at 1.50 and 1.56 Å", "C9": "3 C (1 at 1.34, 1 at 1.48 and 1 at 1.50 Å)", "C11 and C16": "3 H at 1.08 to 1.09 Å and 1 O at 1.44 Å", "C17": "3 H at 1.09 Å and 1 C at 1.50 Å", "H1, H2, H3, H5, H6, H7, H8, H9, H10, H11, H12, H13 and H14": "1 C at 1.08 to 1.09 Å", "H4": "1 O at 0.99 Å, facing 1 O at 1.72 Å (O–H···O 149°)", "O1, O5, O6 and O8": "2 C at 1.32 to 1.44 Å (116 to 120° apart)", "O2, O4 and O7": "1 C at 1.21 to 1.23 Å", "O3": "1 H at 0.99 Å and 1 C at 1.34 Å"}, "lowest_mixture_of_other_formulas": [{"formula": "H2O", "space_group": "R-3", "share_of_atoms": 0.538, "formation_energy_eV_per_atom": -1.067, "structure_is_from": "the Materials Project"}, {"formula": "C", "share_of_atoms": 0.423}, {"formula": "CO2", "space_group": "Pa-3", "share_of_atoms": 0.038, "formation_energy_eV_per_atom": -1.384, "structure_is_from": "the Materials Project"}], "energy_above_that_mixture_meV_per_atom": 265}, "structure": {"cell": {"a": 7.95, "b": 8.02, "c": 12.732, "alpha": 79.98, "beta": 85.37, "gamma": 61.85}, "sites": [["C", "2i", 0.0161, 0.2573, 0.4972], ["C", "2i", 0.0404, 0.6561, 0.6087], ["C", "2i", 0.0543, 0.719, 0.8627], ["C", "2i", 0.0755, 0.4079, 0.3214], ["C", "2i", 0.0976, 0.8056, 0.4368], ["C", "2i", 0.1329, 0.7248, 0.9583], ["C", "2i", 0.1408, 0.524, 0.8204], ["C", "2i", 0.2157, 0.6272, 0.644], ["C", "2i", 0.2438, 0.3517, 0.9029], ["C", "2i", 0.2527, 0.5583, 0.0204], ["C", "2i", 0.2725, 0.7168, 0.1555], ["C", "2i", 0.2693, 0.7785, 0.4746], ["C", "2i", 0.2985, 0.372, 0.9944], ["C", "2i", 0.2942, 0.1565, 0.8831], ["C", "2i", 0.3313, 0.6851, 0.5788], ["C", "2i", 0.3648, 0.956, 0.7542], ["C", "2i", 0.3893, 0.8502, 0.4047], ["H", "2i", 0.0493, 0.8784, 0.3567], ["H", "2i", 0.0909, 0.8633, 0.9801], ["H", "2i", 0.1192, 0.78, 0.1703], ["H", "2i", 0.2346, 0.292, 0.4773], ["H", "2i", 0.278, 0.8954, 0.7981], ["H", "2i", 0.3059, 0.8185, 0.1016], ["H", "2i", 0.3136, 0.9408, 0.3321], ["H", "2i", 0.3497, 0.6716, 0.2301], ["H", "2i", 0.3423, 0.9785, 0.669], ["H", "2i", 0.3805, 0.2469, 0.052], ["H", "2i", 0.4303, 0.9329, 0.4471], ["H", "2i", 0.4672, 0.6584, 0.6084], ["H", "2i", 0.4785, 0.2684, 0.6178], ["H", "2i", 0.5148, 0.8623, 0.7742], ["O", "2i", 0.009, 0.4945, 0.2213], ["O", "2i", 0.0676, 0.1411, 0.1927], ["O", "2i", 0.1787, 0.2351, 0.5356], ["O", "2i", 0.2261, 0.3974, 0.3467], ["O", "2i", 0.2805, 0.5274, 0.7434], ["O", "2i", 0.3074, 0.1441, 0.7797], ["O", "2i", 0.3215, 0.024, 0.9541], ["O", "2i", 0.3325, 0.5441, 0.1109]], "relaxed_in": "r²SCAN+rVV10", "before_relaxation": {"source": "a measured one from the Crystallography Open Database", "space_group": "P-1", "cell": {"a": 8.108, "b": 8.129, "c": 12.982, "alpha": 79.87, "beta": 85.73, "gamma": 61.5}, "sites": [["C", "2i", 0.0082, 0.2588, 0.4955], ["C", "2i", 0.0465, 0.654, 0.6084], ["C", "2i", 0.0559, 0.716, 0.8581], ["C", "2i", 0.0685, 0.4099, 0.3234], ["C", "2i", 0.1043, 0.8022, 0.441], ["C", "2i", 0.1312, 0.7233, 0.9532], ["C", "2i", 0.144, 0.5225, 0.8172], ["C", "2i", 0.2181, 0.6243, 0.6444], ["C", "2i", 0.2448, 0.3524, 0.8999], ["C", "2i", 0.2474, 0.5598, 0.0154], ["C", "2i", 0.2681, 0.7159, 0.1486], ["C", "2i", 0.2728, 0.7734, 0.4792], ["C", "2i", 0.2948, 0.3731, 0.9902], ["C", "2i", 0.2959, 0.1572, 0.881], ["C", "2i", 0.3329, 0.681, 0.5822], ["C", "2i", 0.3675, 0.9571, 0.7551], ["C", "2i", 0.3922, 0.8429, 0.4106], ["H", "2i", 0.0633, 0.8642, 0.3698], ["H", "2i", 0.095, 0.8442, 0.9711], ["H", "2i", 0.1327, 0.7752, 0.1613], ["H", "2i", 0.2194, 0.2789, 0.4863], ["H", "2i", 0.2877, 0.9113, 0.7901], ["H", "2i", 0.2988, 0.8034, 0.1024], ["H", "2i", 0.325, 0.9244, 0.348], ["H", "2i", 0.3368, 0.6751, 0.214], ["H", "2i", 0.3531, 0.9728, 0.6813], ["H", "2i", 0.3612, 0.2649, 0.0427], ["H", "2i", 0.4272, 0.916, 0.4478], ["H", "2i", 0.4575, 0.6539, 0.6077], ["H", "2i", 0.4959, 0.2614, 0.6087], ["H", "2i", 0.4966, 0.8721, 0.7756], ["O", "2i", 0.0019, 0.4971, 0.2248], ["O", "2i", 0.0656, 0.1466, 0.1961], ["O", "2i", 0.1692, 0.2331, 0.5359], ["O", "2i", 0.2156, 0.3983, 0.3487], ["O", "2i", 0.2824, 0.5238, 0.7431], ["O", "2i", 0.3158, 0.143, 0.78], ["O", "2i", 0.3175, 0.0294, 0.9507], ["O", "2i", 0.3258, 0.5439, 0.1056]]}}, "measured": ["Measured at 120 K: a = 8.108 Å, b = 8.129 Å, c = 12.982 Å, α = 79.87°, β = 85.73° and γ = 61.50° (Yu and Snider, Organic letters, 2011; COD 1502326). The relaxed volume is 4.8% smaller. In the measured cell, the relaxed fractional coordinates put every atom but H within 0.11 Å of its measured place, and every H within 0.24 Å. A measured place of H is often rough, above all where it was found with X-rays, which hardly see H and put it too near the atom that it is bonded to."], "notes_on_the_results": {"notes": ["DFT reaches this structure both by itself and after a learned potential has taken the relaxation's first steps. No distortion of lower symmetry was looked for, except any that an order of spins or orbitals brings, so the crystal may be unstable against one.", "The strongest bonds, judged by their lengths, form separate C₁₇H₁₄O₈ groups, and the shortest contact between those is H–H at 2.11 Å. Between atoms other than H it is O–O at 2.99 Å.", "No moments survive from a start with parallel spins.", "The band gap is indirect, from the zone-boundary point k = (0.5, 0.5, 0) to the zone-boundary point k = (0, 0.5, 0). The least direct gap lies at a point near k = (0.17, 0.4, −0.17). Here k is in the reciprocal axes of the conventional cell.", "In our tests on crystals of molecules, so narrow a gap in r²SCAN+rVV10 was typically 25 to 40% narrower than HSE06's, which may itself be too narrow."]}, "run_times": {"relaxation_and_ground_state": ["The learned potential PET-MAD, first guess at the structure, which DFT may not use (78 atoms): 87 s on 4 vCPUs (AMD EPYC).", "r²SCAN+rVV10 single point, 2 runs (78 atoms, 18 k-points, spin-polarised): 24 to 55 s each on 16 vCPUs (Intel Xeon).", "r²SCAN+rVV10 relaxation, 5 runs (78 atoms): from 15 s (18 k-points, 2 steps) to 99 s (18 k-points, 16 steps) on 16 vCPUs (Intel Xeon), summing to 4.8 min.", "r²SCAN+rVV10 single point with band energies, 2 runs (78 atoms, 18 k-points): 16 s (bands at 59 k-points) and 71 s (bands at 95 k-points) on 16 vCPUs.", "Together these used 2.1 vCPU-hours."]}}